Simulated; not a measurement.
{"what": "The passage of one NH₃ molecule from the gas through monolayer h-BN with a 16-atom hole (four rings, fused as in pyrene) whose 10 rim atoms each carry one H.", "series": ["Gases through monolayer h-BN with a 16-atom hole (four rings, fused as in pyrene) whose 10 rim atoms each carry one H (the gas changes)", "NH₃ through openings in monolayer h-BN (the opening changes)", "NH₃ through sheets with a 16-atom hole (four rings, fused as in pyrene) whose 10 rim atoms each carry one H (the sheet changes)"], "method": "Plane-wave PAW DFT in VASP 6.6.1, with Gaussian smearing of 0.01 eV, and a correction of the energy for the cell's dipole. Structures, and every value that names no other method, are from r²SCAN+rVV10 on Γ alone, at its own lattice constant. Structures, paths and vibrations are on quicker settings (450 eV, coarser grids and softer datasets), and the values under energies are single points at 500 eV. At each minimum and top the next lower total moment was tried too. So was the next higher, if the free guest and the empty sheet have that much, if moments were opposed, or if the gap for turning a spin was under 1.2 eV. Where a low-lying state had two or more unpaired electrons on separate atoms, one start with those opposed was tried as well. The values of HSE06+D3(BJ), rev-vdW-DF2, RPBE+D3(0) are single points at those structures, from r²SCAN+rVV10's lowest spin state and any of another total within 0.4 eV, and not their own minima or saddles. D3 is added by the library dftd3, with no three-body term. The periodic cell is neutral, with one guest, and the sheet free-standing, with no substrate or field. Spin is collinear, with no spin–orbit coupling. Energies are static, with no zero-point or thermal terms, except where they say so.", "search": "The learned potential PET-MAD-S 1.6 proposed the structures. It relaxed the gas from 36 random places and turns within the sheet, each at a fixed height and within 4.2 Å of the defect's middle, and from ten above it. From 2 of the lowest of those in which the gas and the sheet stayed whole, it pulled the gas out to both sides, which gave 2 whole ways through. r²SCAN+rVV10 followed the lowest from end to end, by our own optimiser: each image was relaxed across the path, with a spring to its proposed place, and the saddles of any highest humps were then converged with no spring. A saddle's order was tested only in the gas's own vibrations. Minima were relaxed in r²SCAN+rVV10 with every atom free and the cell fixed. No way was tried on which the gas comes out in pieces or changes atoms with the sheet, and reactions weren't searched for, so a lower route or minimum may exist.", "lab_check": "This kind missed four of its five marks against measurements, in r²SCAN+rVV10, one of them only for want of two rates. The barriers out of bilayer silica's cage for Ar, Kr and Xe are 1% under, 11% over and 22% over those that we infer from release temperatures on Ru (Zhong et al., Adv. Funct. Mater. 29, 1806583), so their rise from Ar to Xe is 57% too steep. Ten wells on graphene are 19% deeper in all than values scaled from graphite's, and neon's twice as deep. Three wells' heights are within 4%. Of twelve measured limits on rates through perfect sheets, ten are met, and for two we have no rate. We found no measured barrier for a known vacancy, boundary or hole, so those are unchecked.", "known_errors": "The search can miss a lower path or minimum. Eight random cases were searched again, harder and from another seed: seven gave the same within 2 meV, and one a top 16% higher. In cells 1.8 times as large, three cases on graphene and h-BN had tops and wells within 7%. The other functionals are at the main one's lattice constant, so part of their spread is strain. In graphene and h-BN, RPBE gains about 0.8 eV for each Å by which the sheet's bonds lengthen in all, which can be most of a low barrier, and rev-vdW-DF2 a third of that. On the chalcogenides that turns the relaxations' noise into up to 0.01 eV, or all of helium's well. ", "definitions": "Energies count from the free, relaxed gas and the empty sheet, unless they say otherwise. The path runs from above the sheet to below it. A height is that of the gas's centre of mass over the sheet's middle plane, as that lies about the opening. A well is a minimum in which the gas is whole, and none of its atoms lies within 1.2 times their covalent radii's sum of one of the sheet's. A minimum that fails that test counts as bonded, but for a noble gas's. The energy that is simply called the well's is that of the lowest before the path's first hump, or where the faces are alike or, as here, a flat sheet buckles by under 0.3 Å, of any deeper one after its last, whose mirror image would come first. One within the opening is any between the first and last humps, and can lie outside the sheet. The contacts are the shortest, and the tightest for the atoms' covalent radii, and needn't be whole shells. An element's widening is the mean move, away from the gas and within the sheet's plane, of its atom that is nearest to the gas and any up to 0.3 Å further. A tilt is the angle of the line from its N to the mean of its H from the upward normal.", "empty_sheet": {"cell": "B56N56H10", "lattice_constant_A": 2.498, "faces_are_alike": false, "widest_straight_channel_radius_to_the_nuclei_A": 2.97, "buckling_A": 0.24, "cell_moment_muB": 0, "gap_between_the_cells_levels_at_Γ_eV": {"r²SCAN+rVV10": 5.06, "HSE06+D3(BJ)": 5.79}, "about": "This is the lowest form that was found from starts near the plain cut. One whose atoms have hopped to other sites could be lower.", "largest_move_as_the_opening_relaxed_A": 0.46}, "free_gas": {"bonds_A": ["N–H 1.015", "N–H 1.015", "N–H 1.015"], "moment_muB": 0}, "outcome": "In r²SCAN+rVV10 the top lies under the free gas, so it's a barrier only to a molecule that has settled in a well.", "energies": {"top_over_the_free_gas_eV": {"r²SCAN+rVV10": -0.3, "HSE06+D3(BJ)": -0.28, "rev-vdW-DF2": -0.27, "RPBE+D3(0)": -0.29}, "well_over_the_free_gas_eV": {"r²SCAN+rVV10": -0.33, "HSE06+D3(BJ)": -0.3, "rev-vdW-DF2": -0.31, "RPBE+D3(0)": -0.34}, "well_before_the_top_over_the_free_gas_eV": {"r²SCAN+rVV10": -0.32, "HSE06+D3(BJ)": -0.28, "rev-vdW-DF2": -0.32, "RPBE+D3(0)": -0.37}, "top_over_the_well_eV": {"r²SCAN+rVV10": 0.031, "HSE06+D3(BJ)": 0.023}}, "the_gas's_vibrations_per_cm": {"about": "Harmonic, with the sheet held still, and negative where imaginary. Those under about 100 are within the noise.", "free": [1038, 1662, 1664, 3454, 3580, 3582], "at_the_top": [-42, 56, 97, 131, 200, 1082, 1647, 1652, 3449, 3563, 3571], "along_the_path": -137}, "what_zero_point_energy_would_add_to_the_top_eV": 0.032, "well_before_the_top": {"height_A": 1.02, "from_the_axis_A": 1.19, "tilt_degrees": 48, "own_bonds_A": ["N–H 1.017", "N–H 1.017", "N–H 1.017"], "closest_contacts_A": ["N to H 2.42", "N to H 2.53"], "bader_charge_e": 0.02, "largest_move_of_a_sheet_atom_A": 0.5, "cell_moment_muB": 0, "gap_between_the_cells_levels_at_Γ_eV": {"r²SCAN+rVV10": 4.95, "HSE06+D3(BJ)": 5.64}}, "well_after_the_top": {"height_A": -0.23, "from_the_axis_A": 1.05, "tilt_degrees": 87, "own_bonds_A": ["N–H 1.017", "N–H 1.016", "N–H 1.017"], "closest_contacts_A": ["N to H 2.42", "N to H 2.50", "H to H 2.42"], "bader_charge_e": 0.02, "largest_move_of_a_sheet_atom_A": 0.4, "cell_moment_muB": 0, "gap_between_the_cells_levels_at_Γ_eV": {"r²SCAN+rVV10": 4.93, "HSE06+D3(BJ)": 5.64}}, "top_of_the_path": {"height_A": 0.02, "from_the_axis_A": 0.88, "tilt_degrees": 89, "own_bonds_A": ["N–H 1.016", "N–H 1.016", "N–H 1.015"], "closest_contacts_A": ["N to H 2.36", "N to H 2.57", "H to H 2.32"], "bader_charge_e": 0.02, "widening_A": {"H": -0.01}, "largest_move_of_a_sheet_atom_A": 0.18, "cell_moment_muB": 0, "gap_between_the_cells_levels_at_Γ_eV": {"r²SCAN+rVV10": 4.92, "HSE06+D3(BJ)": 5.64}, "energy_of_deforming_the_sheet_alone_eV": 0.02}, "path": {"about": "In r²SCAN+rVV10 on the quicker settings, with the smearing's entropy. Here energies count from the first image, in which the gas is already near the sheet, at about -0.09 eV from the free gas. The images include the saddles that were climbed. The others are only roughly relaxed, on springs, and can lie a few per cent over those. Of two humps that mirror each other only one was climbed.", "images_height_A": [3.68, 3.16, 2.64, 2.11, 1.83, 1.56, 1.12, 0.7, 0.28, 0.02, -0.39, -0.86, -1.21, -1.44, -1.82, -2.21, -2.74, -3.25, -3.78], "images_eV": [0.0, -0.07, -0.14, -0.18, -0.21, -0.22, -0.23, -0.23, -0.22, -0.21, -0.24, -0.23, -0.23, -0.23, -0.21, -0.19, -0.14, -0.07, 0.0], "images_tilt_degrees": [22, 20, 22, 22, 25, 37, 47, 63, 82, 89, 91, 99, 113, 134, 149, 160, 159, 162, 159], "saddles": [{"height_A": 0.02, "eV": -0.21}]}, "structures": {"about": "Cartesian positions in Å, from r²SCAN+rVV10, of the guest and then of 30 of the sheet's atoms about its way.", "cell": [[19.986, 0.0, 0.0], [-9.993, 17.309, 0.0], [0.0, 0.0, 14.0]], "empty": ["B -3.12 4.69 -0.12", "N -1.87 4.02 -0.13", "B 1.87 -3.99 0.07", "B -0.62 4.70 -0.08", "N 0.62 4.01 -0.06", "B 4.39 0.38 0.07", "B 3.15 2.53 0.04", "N 4.39 1.81 0.06", "B 1.87 4.68 -0.01", "N 3.13 3.95 0.02", "B -5.62 0.36 -0.08", "N -4.41 -0.39 -0.07", "B -3.12 -3.96 0.03", "N -1.86 -4.69 0.05", "B -4.38 -1.81 -0.02", "N -3.16 -2.55 0.01", "B -4.40 2.54 -0.15", "N -4.38 3.96 -0.14", "B -0.61 -3.99 0.06", "N 0.63 -4.70 0.06", "H -0.56 -2.80 0.08", "H -2.29 -2.05 0.00", "H -3.54 0.11 -0.08", "H -3.37 1.94 -0.19", "H -1.87 3.01 -0.14", "H 0.63 3.00 -0.07", "H 2.14 1.89 0.06", "H 3.33 -0.18 0.09", "H 3.55 -2.05 0.09", "H 1.82 -2.79 0.09"], "well_before_the_top": ["N -0.75 0.98 0.96", "H -0.06 0.32 0.62", "H -0.37 1.36 1.83", "H -1.56 0.43 1.24", "B -3.11 4.68 0.04", "N -1.87 4.01 0.13", "B 1.87 -3.99 -0.07", "B -0.63 4.70 0.17", "N 0.62 4.01 0.24", "B 4.40 0.38 0.31", "B 3.15 2.53 0.34", "N 4.39 1.81 0.30", "B 1.87 4.68 0.23", "N 3.13 3.96 0.26", "B -5.63 0.36 -0.29", "N -4.42 -0.39 -0.43", "B -3.12 -3.97 -0.29", "N -1.86 -4.69 -0.24", "B -4.39 -1.81 -0.38", "N -3.17 -2.55 -0.42", "B -4.40 2.54 -0.18", "N -4.38 3.96 -0.07", "B -0.61 -3.99 -0.21", "N 0.63 -4.70 -0.13", "H -0.57 -2.79 -0.24", "H -2.30 -2.06 -0.50", "H -3.56 0.12 -0.52", "H -3.36 1.95 -0.24", "H -1.83 3.00 0.16", "H 0.59 3.00 0.24", "H 2.15 1.89 0.43", "H 3.34 -0.18 0.39", "H 3.55 -2.05 0.16", "H 1.82 -2.79 -0.08"], "well_after_the_top": ["N -0.69 0.86 -0.25", "H 0.21 0.45 -0.46", "H -0.94 0.53 0.68", "H -1.35 0.44 -0.90", "B -3.11 4.68 -0.10", "N -1.87 4.01 -0.19", "B 1.87 -3.99 0.09", "B -0.62 4.71 -0.20", "N 0.62 4.01 -0.25", "B 4.39 0.38 -0.19", "B 3.15 2.53 -0.24", "N 4.39 1.81 -0.20", "B 1.87 4.68 -0.21", "N 3.13 3.95 -0.21", "B -5.62 0.36 0.18", "N -4.42 -0.39 0.27", "B -3.12 -3.97 0.19", "N -1.86 -4.69 0.16", "B -4.38 -1.81 0.24", "N -3.17 -2.55 0.27", "B -4.40 2.54 0.06", "N -4.38 3.96 -0.02", "B -0.61 -3.99 0.16", "N 0.63 -4.70 0.12", "H -0.56 -2.80 0.19", "H -2.29 -2.05 0.30", "H -3.55 0.12 0.31", "H -3.36 1.95 0.09", "H -1.82 3.00 -0.22", "H 0.58 3.00 -0.29", "H 2.14 1.89 -0.30", "H 3.33 -0.18 -0.24", "H 3.55 -2.05 -0.06", "H 1.82 -2.79 0.10"], "top_of_the_path": ["N -0.40 0.86 0.02", "H 0.31 0.55 -0.64", "H -0.11 0.51 0.93", "H -1.25 0.34 -0.22", "B -3.11 4.68 -0.01", "N -1.86 4.01 0.03", "B 1.87 -3.99 -0.03", "B -0.62 4.70 0.07", "N 0.62 4.01 0.10", "B 4.39 0.38 0.15", "B 3.15 2.53 0.17", "N 4.39 1.81 0.15", "B 1.87 4.68 0.12", "N 3.13 3.95 0.13", "B -5.63 0.36 -0.14", "N -4.42 -0.39 -0.18", "B -3.12 -3.97 -0.11", "N -1.86 -4.69 -0.09", "B -4.38 -1.81 -0.16", "N -3.16 -2.55 -0.16", "B -4.40 2.54 -0.12", "N -4.38 3.96 -0.07", "B -0.61 -3.99 -0.09", "N 0.63 -4.70 -0.06", "H -0.56 -2.79 -0.10", "H -2.29 -2.05 -0.18", "H -3.55 0.13 -0.20", "H -3.36 1.95 -0.15", "H -1.82 3.00 0.02", "H 0.57 3.00 0.10", "H 2.14 1.89 0.23", "H 3.33 -0.18 0.19", "H 3.55 -2.05 0.09", "H 1.82 -2.79 -0.04"]}, "run_times": ["r²SCAN+rVV10 relaxations of the perfect sheet's unit in VASP, at eight lattice constants (2 atoms): 412 s on 8 vCPUs (AMD EPYC).", "starting structures, relaxed by the learned potential PET-MAD-S 1.6, 2 runs (122 atoms): 122 to 554 s each on 4 vCPUs (AMD EPYC).", "r²SCAN+rVV10 relaxation in VASP, with any trials of other spin states, 10 runs (122 to 126 atoms): 945 to 11,182 s each on 16 vCPUs (AMD EPYC, Intel Xeon).", "r²SCAN+rVV10 relaxation in VASP, with any trials of other spin states (4 atoms): 164 s on 8 vCPUs (AMD EPYC).", "a search for resting places and paths, by the learned potential PET-MAD-S 1.6 (126 atoms): 1,060 s on 8 vCPUs (AMD EPYC).", "r²SCAN+rVV10 relaxation of one image across its path, in VASP, 19 runs (126 atoms): 396 to 1,576 s each on 16 vCPUs (AMD EPYC, Intel Xeon).", "r²SCAN+rVV10 search for a saddle in VASP, with the guest's vibrations and any trials of other spin states there (126 atoms): 4,608 s on 16 vCPUs (AMD EPYC).", "single points in VASP, with any trials of other spin states, by r²SCAN+rVV10, rev-vdW-DF2, RPBE+D3(0), 4 runs (122 to 126 atoms): 1,400 to 2,032 s each on 16 vCPUs (AMD EPYC).", "single points in VASP, with any trials of other spin states, by r²SCAN+rVV10, HSE06+D3(BJ), 4 runs (122 to 126 atoms): 978 to 2,384 s each on 32 vCPUs (AMD EPYC).", "single points in VASP, with any trials of other spin states, by r²SCAN+rVV10 (122 atoms): 744 s on 16 vCPUs (AMD EPYC).", "the guest's vibrations by finite differences, in r²SCAN+rVV10, in VASP (4 atoms): 1,007 s on 8 vCPUs (AMD EPYC).", "single points in VASP, with any trials of other spin states, by r²SCAN+rVV10, rev-vdW-DF2, RPBE+D3(0) (4 atoms): 316 s on 8 vCPUs (AMD EPYC).", "single points in VASP, with any trials of other spin states, by r²SCAN+rVV10, HSE06+D3(BJ) (4 atoms): 176 s on 8 vCPUs (AMD EPYC).", "single points in VASP, with any trials of other spin states, by r²SCAN+rVV10 (4 atoms): 69 s on 8 vCPUs (AMD EPYC)."]}